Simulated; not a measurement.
{"formula": "CsTaS3", "space_group": "Pnma", "property": "Bader charges", "method": {"name": "r²SCAN+rVV10, with Bader's analysis of the density", "program": "our DFT code", "known_error": "In our tests on over 100 crystals, our DFT code's and VASP's mean charges of an element differed by 0.01 e in the median, and by about 0.3 e at most, in perchlorates, where our DFT code's match a calculation with all the electrons."}, "notes": ["Sites are numbered by element in the order of the structure's list, and are given only where an element's atoms differ by 0.05 e or more.", "A Bader charge is not an oxidation state: in a salt it's usually smaller, and in an alloy it also counts how the atoms share the space.", "Our own script averages the atoms' charges, and gives any maximum of the density on a bond between two like atoms of a non-metal or metalloid to those atoms.", "The values leave out spin–orbit coupling.", "The remaining notes are on the crystal's structure and ground state.", "The gap in r²SCAN+rVV10 is typically 20 to 30% too narrow, by our tests."], "values": {"mean_charges_e": {"Cs": 0.84, "Ta": 2.11, "S": -0.98}, "charges_of_unlike_sites_e": {"S1": -0.91, "S2": -1.02}, "mean_basin_volumes_Å3": {"Cs": 36.5, "Ta": 12.8, "S": 31.6}}, "structure": {"cell": {"a": 6.167, "b": 7.209, "c": 12.965}, "sites": [["Cs", "4c", 0.1979, 0.25, 0.0754], ["Ta", "4c", 0.0369, 0.25, 0.7111], ["S", "4c", 0.1968, 0.25, 0.5586], ["S", "8d", 0.2402, 0.0224, 0.8033]], "relaxed_in": "r²SCAN+rVV10", "starting_structure": "a calculated one from the Alexandria database"}, "ground_state": {"method": "r²SCAN+rVV10", "program": "our DFT code", "energy_above_hull_meV_per_atom": 0, "magnetic_order": "none"}, "notes_on_the_results": {"notes": ["The remaining notes are on the crystal's structure and ground state.", "The crystal's relaxation began in space group P2_1/c with 20 atoms in the primitive cell, and ended within 0.03 Å of the higher symmetry of space group Pnma."]}, "run_times": {"this_property": ["Our DFT code, r²SCAN+rVV10 single point with Bader charges (20 atoms, 72 k-points): 28 s on 16 vCPUs (Intel Xeon)."]}}